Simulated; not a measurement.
{"formula": "Rb2SnF8", "space_group": "C2/m", "property": "electric field gradients and quadrupole couplings", "method": {"name": "r²SCAN", "program": "dft", "known_error": "In our tests on 74 crystals, 83 quadrupole couplings of various elements lay typically 10% from the measured ones, and within 25% four times in five, though small ones can be far off."}, "notes": ["The gradients are for atoms at rest. Vzz is the tensor's principal value of largest size. A coupling is the size of eQVzz/h, for the isotope's tabulated quadrupole moment Q (Stone, IAEA, INDC(NDS)-0833, 2021). A site's number counts its element's sites in the structure's order.", "Spin–orbit coupling is left out, which can move the gradients at and beside Sn. In our tests it moved some heavy elements' by next to nothing, and Bi's in Bi₂Se₃ by over half.", "The remaining notes are on the crystal's structure and ground state.", "The gap of a halide in r²SCAN is typically 25 to 35% too narrow, by our tests."], "values": {"sites": {"Rb": {"Vzz_1e21_V_per_m2": -3.38, "asymmetry": 0.63, "Vzz_axis": "towards a neighbouring F", "isotope": "87Rb", "quadrupole_coupling_size_MHz": 10.9, "highest_NQR_line_MHz": 5.81}, "Sn": {"Vzz_1e21_V_per_m2": 3.17, "asymmetry": 0.23}, "F1": {"Vzz_1e21_V_per_m2": 10.3, "asymmetry": 0.05}, "F2": {"Vzz_1e21_V_per_m2": 61.4, "asymmetry": 0.01}, "F3": {"Vzz_1e21_V_per_m2": 10.4, "asymmetry": 0.05}}}, "structure": {"cell": {"a": 11.011, "b": 6.134, "c": 6.883, "beta": 119.48}, "sites": [["Rb", "4i", 0.2537, 0, 0.7487], ["Sn", "2a", 0, 0, 0], ["F", "4i", 0.1746, 0, 0.2933], ["F", "4i", 0.4269, 0, 0.4561], ["F", "8j", 0.0778, 0.2259, 0.8898]], "relaxed_in": "r²SCAN", "starting_structure": "a calculated one from the Alexandria database"}, "ground_state": {"method": "r²SCAN", "program": "dft", "energy_above_hull_meV_per_atom": 24, "magnetic_order": "none"}, "run_times": {"this_property": ["r²SCAN single point with electric field gradients (11 atoms, 200 k-points): 20 s on 4 vCPUs (Intel Xeon)."]}}